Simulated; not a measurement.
{"formula": "ZrSe2", "space_group": "P-3m1", "property": "pair of antisites", "of": {"defect": "Se and Zr on each other's sites", "ends_as": "another defect, in which an exchanged atom lies far from the site that it was given", "charge": 0}, "method": {"name": "r²SCAN+rVV10 supercell, relaxed in a fixed cell", "program": "dft", "known_error": "It wasn't checked against measurement; in seven tests a larger cell changed it by up to 0.34 eV, and may change it by more where the two atoms aren't neighbours or leave their sites."}, "notes": ["Two nearby atoms of unlike elements, from among Se and Zr, were exchanged in a supercell of 72 atoms that repeats every 12.4 Å, and all atoms were relaxed in the fixed cell.", "This functional tends to spread electrons that may really be localised, with a distortion and a deep level, and no starting structure was made to localise one.", "Only the neutral defect was calculated, though in a crystal with a gap a charged one may cost less."], "caution": "The crystal's structure or ground state is in some doubt; see the notes after the results.", "values": {"energy_to_exchange_two_nearby_atoms_eV": 7.99}, "structure": {"cell": {"a": 3.788, "c": 6.183}, "sites": [["Zr", "1a", 0, 0, 0], ["Se", "2d", "1/3", "2/3", 0.2537]], "relaxed_in": "r²SCAN+rVV10", "starting_structure": "a calculated one from the Materials Project"}, "ground_state": {"method": "r²SCAN+rVV10", "program": "dft", "energy_above_hull_meV_per_atom": 0, "magnetic_order": "none"}, "notes_on_the_results": {"notes": ["The cheapest pair that stays exchanged is Se–Zr (5.11 Å), whose exchange takes 7.99 eV.", "The exchanged Zr ends 1.7 Å and the exchanged Se ends 1.4 Å from the site that it was given, so the energy is that of what the swap turns into, and not of a plain pair of antisites. The distances that shorten by 0.4 Å or more, to under 3.6 Å, are 3 Se–Zr from 3.75 to 2.53 Å. Besides, 1 Se and 1 Zr move by 1.4 to 1.7 Å.", "The crystal's gap in r²SCAN+rVV10 is 0.59 eV, and the swap leaves 2.0 electrons in it, about 0.3 eV above the valence band, and 2.0 electrons in the conduction band or near it. Electrons or holes crowd the band of so small a cell, and an estimate of that, 0.38 eV, has been taken off the energy. Even so, the swap's energy can lie 0.5 eV from a lone one's.", "A learned potential (PET-OMat) gave DFT its first guesses, and found no other low minimum by pushing the atoms around this pair, leaving aside any in which it goes back. Also relaxed: Se–Zr (4.65 Å), 0.63 eV higher. Se–Zr (2.69 Å) doesn't count, since on relaxing one of the two atoms goes back to its own site. The relaxation kept any symmetry that the pair has, which may be all that stops its atoms from going back.", "The remaining notes are on the crystal's structure and ground state.", "At its size, the gap in r²SCAN+rVV10 is typically 20 to 40% too narrow, by our tests, and can be under half the real one."]}, "run_times": {"this_property": ["The learned potential PET-OMat, relaxations of a supercell with an antisite pair, 2 runs (72 atoms): 31 s (2 defect positions) and 68 s (1 defect position) on 16 vCPUs.", "r²SCAN+rVV10 relaxation in a fixed cell, 4 runs (72 atoms, 2×2×2 k-mesh): from 6.5 min (5 steps) to 46 min (29 steps) on 16 vCPUs (AMD EPYC), summing to 84 min.", "r²SCAN+rVV10 single point, 7 runs (72 atoms): from 3.4 min (3×3×3 k-mesh) to 10 min (2×2×2 k-mesh, spin-polarised) on 16 vCPUs, summing to 46 min.", "r²SCAN+rVV10 single point, 2 runs (3 atoms): 3 s (192 k-points) and 4 s (648 k-points) on 4 vCPUs (AMD EPYC).", "Together these used 35 vCPU-hours.", "Its runs, timed or not, include those on the perfect crystal."]}}